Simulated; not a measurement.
{"title": "Si₂H₆(g) → Si₂H₅* + H*, at the two atoms of one dimer (bare Si and bare Si) on Si(001)-2×1, with one C atom just under the site", "sort": "dissociative adsorption", "process": "epitaxy on Si from the vapour, or its doping, pretreatment or contamination", "equation": "Si₂H₆(g) → Si₂H₅* + H*", "surface": "Si(001)-2×1, with one C atom just under the site: rows of dimers, eight to a cell. It is clean. The site is the two atoms of one dimer (Si and Si), which are bare. In the equation, * marks a group on the surface.", "molecules": ["disilane"], "series": [{"series": "dissociative adsorption, as a guest atom changes (reaction: Si₂H₆(g) → Si₂H₅* + H*; crystal: Si; face: (001)-2×1; cover of the other sites: none; at the two atoms of one dimer (bare Si and bare Si))", "what_changes": "a guest atom", "here": "with one C atom just under the site"}, {"series": "dissociative adsorption, as the reaction changes (crystal: Si; face: (001)-2×1; cover of the other sites: none; a guest atom: with one C atom just under the site; at the two atoms of one dimer (bare Si and bare Si))", "what_changes": "the reaction", "here": "Si₂H₆(g) → Si₂H₅* + H*"}], "method": {"slab": "The slab has 7 atomic layers, and was built at the bulk's r²SCAN+rVV10 lattice constants. Its lowest two layers are held, as is the underside's ending of H. The top's reconstruction and cover were chosen, and weren't tested against others. For this record DFT relaxed all but the 64 held atoms of the slab's 144 (Si₁₁₁CH₃₂), in a periodic cell of 15.37 by 15.37 Å at 90° (2.36 nm²) that is 25 Å high.", "dft": "Plane-wave PAW DFT in our DFT code, with a cutoff of 510 eV (around which the plane waves fade out), the single k-point (0.25, 0.25), Gaussian smearing of 0.02 eV and a dipole correction. Each gas is one molecule in a box, at the same cutoff. Structures were converged on r²SCAN+rVV10's own forces, to 0.03 eV/Å unless a doubt says otherwise, by our optimiser, in which a learned potential only chooses the next point. Each energy is then a single point with a search for lower electronic states, magnetic ones included. The values in HSE06-D3(BJ), rev-vdW-DF2 and RPBE are such single points on r²SCAN+rVV10's structures, and not those methods' own minima or saddles. RPBE has no dispersion term, so can put a state that dispersion binds, as it does a large adsorbed molecule, far too high.", "search": "Paths were searched with the potential PET-MAD (PET-MAD-S 1.6, learned from r²SCAN without spin), with D3(BJ) added. From 2 choices of reacting atoms it relaxed 221 poses with the bonds half made, tried to climb from 40 of them to saddles, and drove the bonds from 36 other starts, and found 13 paths, repeats included. Some of those tries were on this slab with its other bare atoms of group IV capped by H, since the potential can let them catch the fragments. A saddle from there was only a first guess on the bare slab. 5 of the lowest paths were then tried in DFT. The record gives one that runs downhill from the gas if there is one, and otherwise the lowest, preferring those without side reactions. Each saddle has a negative curvature in DFT, and was followed down on both sides. A lower path, or another reaction altogether, may exist. Any barrier between the gas and the path's start wasn't searched for in DFT.", "zero_point_terms": "They are harmonic, from the vibrations of 15 atoms at and around the reacting bonds, with all the others held. Each is for r²SCAN+rVV10's own states, and needn't suit a method whose value is between others.", "warnings": "The optimiser's points go through the program's interface for dynamics, which can warn of a trajectory's energy whenever the search jumps to an unrelated structure. A real change of electronic state at a given structure shows against its single point, and is then listed as a doubt."}, "known_errors": ["This sort of step missed our check against measurements. Against 3 measured activation energies of hydrides' and HCl's sticking on Si(001) and Ge(001), with zero-point terms added and the lowest of our mechanisms for each, r²SCAN+rVV10 was off by 0.33 eV on average (98% of their mean size), and too low in each. On the same structures the error was 0.26 eV (77%) in HSE06-D3(BJ), 0.21 eV (62%) in rev-vdW-DF2, 0.19 eV (57%) in RPBE. An apparent activation energy of sticking is only a rough measure of the saddle's energy from the gas.", "In 94 random steps of this kind, a second search with two to four times the tries found a path more than 0.1 eV lower, or one with no barrier, in 6, where barriers averaged 1.0 eV. Six slower ones hadn't ended, and neither search can find a mechanism that wasn't among its routes.", "On our structures, mostly of non-metals, VASP's single points repeated 133 of r²SCAN+rVV10's barriers to 0.008 eV on average (1% of their mean size), and 159 reaction energies to 0.012 eV (1%). A finer k-mesh moved such values by under 0.01 eV on average (under 1%), and by 0.17 eV at most.", "Energies are electronic ones, extrapolated to no smearing, with no zero-point, thermal or entropy terms and no spin–orbit coupling. They hold for this slab and coverage, and the slab's size wasn't varied for this case."], "doubts": ["Some of these results are doubtful; see the notes after them."], "reacting_bonds": {"site_and_mechanism": "Si₂H₅ goes to a surface Si atom and H to the other", "bonds_to_form": ["Si146–Si12", "H147–Si11"], "bonds_to_break": ["Si146–H147"]}, "outcome": "One saddle was found on the path.", "values": [{"quantity": "barrier", "definition": "The energy of the saddle less that of the adsorbed complex. The path itself starts 0.05 eV above the latter, and no barrier between those two was calculated.", "eV": {"r²SCAN+rVV10": 0.18, "HSE06-D3(BJ)": 0.16, "rev-vdW-DF2": 0.25, "RPBE": 0.06}, "agreement": "The slab's 3 methods with dispersion span 0.09 eV, or 50% of r²SCAN+rVV10's value.", "zero_point_term_to_add_eV": {"r²SCAN+rVV10": 0.02}}, {"quantity": "saddle's energy from the gas", "definition": "The energy of the saddle less that of the reactants apart. It's negative where the saddle lies below the gas's level.", "eV": {"r²SCAN+rVV10": -0.41, "HSE06-D3(BJ)": -0.63, "rev-vdW-DF2": -0.33, "RPBE": 0.23}, "agreement": "The slab's 3 methods with dispersion agree on the sign, and span 0.30 eV, or 73% of r²SCAN+rVV10's value. RPBE, without dispersion, has the opposite sign to r²SCAN+rVV10.", "zero_point_term_to_add_eV": {"r²SCAN+rVV10": 0.02}}, {"quantity": "reverse barrier", "definition": "The energy of the saddle less that of the path's end.", "eV": {"r²SCAN+rVV10": 2.1, "HSE06-D3(BJ)": 2.09, "rev-vdW-DF2": 1.97, "RPBE": 1.95}, "agreement": "The slab's 3 methods with dispersion span 0.13 eV, or 6% of r²SCAN+rVV10's value.", "zero_point_term_to_add_eV": {"r²SCAN+rVV10": -0.03}}, {"quantity": "largest rise", "definition": "Each method's own largest rise from one state to a later one, between the reactants and the products, among the states that it calculated. In r²SCAN+rVV10 it's from the adsorbed complex to the saddle.", "eV": {"r²SCAN+rVV10": 0.18, "HSE06-D3(BJ)": 0.16, "rev-vdW-DF2": 0.25, "RPBE": 0.23}, "agreement": "The slab's 3 methods with dispersion span 0.09 eV, or 50% of r²SCAN+rVV10's value.", "zero_point_term_to_add_eV": {"r²SCAN+rVV10": 0.02}}, {"quantity": "adsorption energy", "definition": "The energy of the adsorbed complex less that of the reactants apart. It's negative where the gas binds, before it reacts. Only places near the reacting sites were searched.", "eV": {"r²SCAN+rVV10": -0.59, "HSE06-D3(BJ)": -0.79, "rev-vdW-DF2": -0.58, "RPBE": 0.17}, "agreement": "The slab's 3 methods with dispersion agree on the sign, and span 0.21 eV, or 36% of r²SCAN+rVV10's value. RPBE, without dispersion, has the opposite sign to r²SCAN+rVV10.", "zero_point_term_to_add_eV": {"r²SCAN+rVV10": 0.0}}, {"quantity": "reaction energy", "definition": "The energy of the path's end less that of the reactants apart. It's negative where the step releases energy. The product is the minimum in which this path ends, and may not be the lowest.", "eV": {"r²SCAN+rVV10": -2.51, "HSE06-D3(BJ)": -2.71, "rev-vdW-DF2": -2.3, "RPBE": -1.72}, "agreement": "The slab's 3 methods with dispersion agree on the sign, and span 0.41 eV, or 16% of r²SCAN+rVV10's value. RPBE, without dispersion, has the same sign as r²SCAN+rVV10.", "zero_point_term_to_add_eV": {"r²SCAN+rVV10": 0.05}}, {"quantity": "reaction energy to the lowest product found", "definition": "The same equation's energy, to the lowest product of a separate search over sites and conformers, which a learned potential proposed and DFT relaxed. No path to that product was calculated. This case's series take this value. Its route or site, before it relaxed: Si₂H₅ goes to a surface Si atom and H to the other. In it Si11 is bonded to C23, Si146, Si27 and Si12; Si12 is bonded to H147, Si24, Si28 and Si11; Si146 is bonded to H149, H148, Si145 and Si11; H147 is bonded to Si12.", "eV": {"r²SCAN+rVV10": -2.78, "HSE06-D3(BJ)": -3.06, "rev-vdW-DF2": -2.56, "RPBE": -1.82}, "agreement": "The slab's 3 methods with dispersion agree on the sign, and span 0.50 eV, or 18% of r²SCAN+rVV10's value. RPBE, without dispersion, has the same sign as r²SCAN+rVV10."}], "rate_constants": {"about": "log₁₀ of rates in s⁻¹ over one saddle at one site, by harmonic transition-state theory. Each takes its method's energies, and r²SCAN+rVV10's quantum vibrations of the atoms that the zero-point terms cover, with those under 50 cm⁻¹ raised to that. The spread is that of the methods with dispersion. It isn't the whole error, since tunnelling, other paths, anharmonic motion and the other atoms' entropy are left out. None is given where a barrier is too low for the theory, or from a molecule that the method binds by under 3kT. They haven't been checked against measurements, and aren't rates of growth or etching.", "tables": [{"of": "From the gas over the saddle. It's for a free site and an ideal gas at 1 Torr, and holds while adsorbed molecules mostly desorb again. None is given where they would mostly fill the site.", "rates": [{"celsius": 400, "log10_per_second": {"r²SCAN+rVV10": 4.0, "HSE06-D3(BJ)": null, "rev-vdW-DF2": 3.4, "RPBE": -0.8}}, {"celsius": 600, "log10_per_second": {"r²SCAN+rVV10": 3.5, "HSE06-D3(BJ)": null, "rev-vdW-DF2": 3.0, "RPBE": -0.2}}, {"celsius": 800, "log10_per_second": {"r²SCAN+rVV10": 3.2, "HSE06-D3(BJ)": 4.2, "rev-vdW-DF2": 2.8, "RPBE": 0.2}, "spread_in_decades": 1.4}, {"celsius": 1000, "log10_per_second": {"r²SCAN+rVV10": 3.0, "HSE06-D3(BJ)": 3.9, "rev-vdW-DF2": 2.7, "RPBE": 0.5}, "spread_in_decades": 1.2}]}, {"of": "From the adsorbed complex over the saddle. The molecule can desorb instead, so this doesn't rank gases by how readily they react.", "rates": [{"celsius": 400, "log10_per_second": {"r²SCAN+rVV10": 10.3, "HSE06-D3(BJ)": 10.4, "rev-vdW-DF2": 9.7, "RPBE": null}, "spread_in_decades": 0.7}, {"celsius": 600, "log10_per_second": {"r²SCAN+rVV10": 10.6, "HSE06-D3(BJ)": 10.7, "rev-vdW-DF2": 10.2, "RPBE": null}, "spread_in_decades": 0.5}, {"celsius": 800, "log10_per_second": {"r²SCAN+rVV10": 10.8, "HSE06-D3(BJ)": 10.9, "rev-vdW-DF2": 10.4, "RPBE": null}, "spread_in_decades": 0.5}, {"celsius": 1000, "log10_per_second": {"r²SCAN+rVV10": 10.9, "HSE06-D3(BJ)": 11.0, "rev-vdW-DF2": 10.6, "RPBE": null}, "spread_in_decades": 0.4}]}, {"of": "Backwards from the path's end over the saddle.", "rates": [{"celsius": 400, "log10_per_second": {"r²SCAN+rVV10": -3.3, "HSE06-D3(BJ)": -3.2, "rev-vdW-DF2": -2.3, "RPBE": -2.1}, "spread_in_decades": 1.0}, {"celsius": 600, "log10_per_second": {"r²SCAN+rVV10": 0.3, "HSE06-D3(BJ)": 0.4, "rev-vdW-DF2": 1.0, "RPBE": 1.2}, "spread_in_decades": 0.7}, {"celsius": 800, "log10_per_second": {"r²SCAN+rVV10": 2.5, "HSE06-D3(BJ)": 2.6, "rev-vdW-DF2": 3.1, "RPBE": 3.3}, "spread_in_decades": 0.6}, {"celsius": 1000, "log10_per_second": {"r²SCAN+rVV10": 4.1, "HSE06-D3(BJ)": 4.1, "rev-vdW-DF2": 4.6, "RPBE": 4.7}, "spread_in_decades": 0.5}]}]}, "notes": ["HSE06-D3(BJ)'s values are less sure, since the program warned of the surface before the step, the saddle, the path's end and the adsorbed complex (dispersion reference change)."], "states": {"about": "All of these are r²SCAN+rVV10's, unless a key names another method. An atom's number is its place in the cell, and a bonded neighbour is any atom within about 1.3 times the sum of the covalent radii, which at a saddle can be a mere contact. Energies count from the surface before the step, with any arriving gas far away. An imaginary wavenumber is from DFT's curvature along a direction that the optimiser's model gave, so its size is a lower limit. Stiff vibrations are the harmonic ones above 1300 cm⁻¹, of the atoms around the reacting bonds alone. Bader's charges are left out where their basins were doubtful, and on a slab with covalent bonds between like atoms, where their signs can mislead. Löwdin's are on another scale, and are too positive by the electrons that their orbitals miss, as their mean shows. A slab's gap and edges are those of the whole thin slab at its k-points, surface states and underside included, so they aren't the material's own. Those points omit Γ, so they can overstate even the slab's gap, and serve only to compare states. Where a molecule has no bound empty level, its LUMO is a state of its box. The dipole is the whole cell's, and is positive where its positive end is on top.", "in_order": [{"state": "the surface before the step", "is": "a minimum", "bonded_neighbours_Å": {"Si11": "C23 1.93, Si12 2.30, Si27 2.37", "Si12": "Si11 2.30, Si24 2.35, Si28 2.38"}, "loewdin_charges_e": {"Si11": 0.48, "Si12": -0.1, "mean of all atoms": 0.04}, "gap_eV": {"r²SCAN+rVV10": 0.5, "HSE06-D3(BJ)": 0.83}, "band_edges_from_the_vacuum_eV": {"r²SCAN+rVV10": {"highest_filled": -5.21, "lowest_empty": -4.71}, "HSE06-D3(BJ)": {"highest_filled": -5.34, "lowest_empty": -4.51}}, "dipole_e_Å": -0.33}, {"state": "the arriving gas", "is": "a molecule of Si₂H₆", "lengths_Å": {"Si146–H147": 1.48}, "stiff_vibrations_per_cm": [2209, 2214, 2215, 2216, 2224, 2225], "bonded_neighbours_Å": {"Si146": "H149 1.48, H148 1.48, H147 1.48, Si145 2.34", "H147": "Si146 1.48"}, "loewdin_charges_e": {"Si146": 0.4, "H147": -0.07, "mean of all atoms": 0.05}, "homo_lumo_gap_eV": {"r²SCAN+rVV10": 7.19, "HSE06-D3(BJ)": 7.45}}, {"state": "the adsorbed complex", "is": "a minimum off the path, the lowest that was found with the gas whole, which may lie at another site", "energy_eV": -0.59, "lengths_Å": {"Si146–H147": 1.5, "H150–Si10": 1.83, "Si145–Si10": 3.16}, "stiff_vibrations_per_cm": [1853, 2088, 2210, 2224, 2234, 2262], "bonded_neighbours_Å": {"Si10": "H150 1.83, Si26 2.35, Si22 2.37, Si9 2.40", "Si145": "H151 1.48, H152 1.48, H150 1.55, Si146 2.34", "Si146": "H148 1.48, H149 1.48, H147 1.50, Si145 2.34", "H147": "Si146 1.50", "H150": "Si145 1.55, Si10 1.83"}, "loewdin_charges_e": {"Si10": 0.23, "Si145": 0.49, "Si146": 0.42, "H147": -0.09, "H150": -0.09, "mean of all atoms": 0.04}, "gap_eV": {"r²SCAN+rVV10": 0.58, "HSE06-D3(BJ)": 0.9}, "dipole_e_Å": 0.09, "other_bonds_since_the_reactants": "Si10–H150 formed"}, {"state": "the path's start", "is": "a minimum", "energy_eV": -0.54, "lengths_Å": {"Si146–Si12": 3.7, "H147–Si11": 1.78, "Si146–H147": 1.56}}, {"state": "the saddle", "is": "a saddle", "energy_eV": -0.41, "lengths_Å": {"Si146–Si12": 2.96, "H147–Si11": 1.62, "Si146–H147": 1.69}, "angles_deg": {"H147–Si146–Si12": 77, "Si146–H147–Si11": 121}, "imaginary_wavenumber_per_cm": 119, "stiff_vibrations_per_cm": [1659, 2118, 2171, 2217, 2221, 2230], "bonded_neighbours_Å": {"Si11": "H147 1.62, C23 1.95, Si12 2.38, Si27 2.42, Si146 2.89", "Si12": "Si24 2.35, Si28 2.37, Si11 2.38", "Si146": "H148 1.48, H149 1.50, H147 1.69, Si145 2.33, Si11 2.89", "H147": "Si11 1.62, Si146 1.69"}, "loewdin_charges_e": {"Si11": 0.48, "Si12": -0.18, "Si146": 0.46, "H147": -0.07, "mean of all atoms": 0.04}, "gap_eV": {"r²SCAN+rVV10": 0.5, "HSE06-D3(BJ)": 0.85}, "dipole_e_Å": -0.09}, {"state": "the path's end", "is": "a minimum", "energy_eV": -2.51, "lengths_Å": {"Si146–Si12": 2.35, "H147–Si11": 1.49, "Si146–H147": 3.71}, "stiff_vibrations_per_cm": [2154, 2173, 2182, 2198, 2207, 2217], "bonded_neighbours_Å": {"Si11": "H147 1.49, C23 1.97, Si27 2.42, Si12 2.42", "Si12": "Si24 2.34, Si146 2.35, Si28 2.37, Si11 2.42", "Si146": "H148 1.49, H149 1.49, Si145 2.34, Si12 2.35", "H147": "Si11 1.49"}, "loewdin_charges_e": {"Si11": 0.41, "Si12": 0.0, "Si146": 0.26, "H147": -0.06, "mean of all atoms": 0.04}, "gap_eV": {"r²SCAN+rVV10": 0.54, "HSE06-D3(BJ)": 0.89}, "dipole_e_Å": -0.21}]}, "structures": {"about": "Positions in Å of the reacting groups and the atoms that hold them, with the vacuum along +z. The slab is periodic in its plane, so two bonded atoms may be printed a cell apart. The minima and saddles are r²SCAN+rVV10's.", "the path's start": "Si11 8.49 7.39 14.35; Si12 10.73 7.56 15.18; C23 7.92 5.76 13.47; Si24 11.38 5.79 13.75; Si27 7.75 9.59 13.72; Si28 11.37 9.43 13.82; Si145 9.14 8.21 18.47; Si146 7.77 6.75 17.24; H147 7.49 7.34 15.82; H148 8.32 5.40 16.99; H149 6.36 6.64 17.72; H150 9.34 9.47 17.72; H151 8.40 8.49 19.73; H152 10.41 7.53 18.78", "the saddle": "Si11 8.43 7.39 14.41; Si12 10.72 7.58 15.05; C23 7.91 5.75 13.48; Si24 11.39 5.75 13.74; Si27 7.75 9.60 13.72; Si28 11.39 9.48 13.79; Si145 10.24 8.75 18.20; Si146 8.80 7.18 17.27; H147 7.81 7.28 15.90; H148 9.30 5.78 17.25; H149 7.47 7.16 17.96; H150 10.42 9.93 17.31; H151 9.76 9.24 19.53; H152 11.52 8.02 18.36", "the path's end": "Si11 8.26 7.32 14.60; Si12 10.65 7.60 14.93; C23 7.91 5.75 13.46; Si24 11.38 5.73 13.73; Si27 7.76 9.52 13.74; Si28 11.37 9.52 13.75; Si145 12.92 9.15 17.66; Si146 11.00 7.88 17.23; H147 7.62 7.07 15.93; H148 11.07 6.57 17.93; H149 9.81 8.62 17.74; H150 12.99 10.28 16.69; H151 12.88 9.72 19.03; H152 14.14 8.33 17.50"}, "notes_on_the_results": {"doubts": ["The program warned of the lowest product in HSE06-D3(BJ) (dispersion reference change)."]}, "run_times": ["relaxations with the learned potential PET-MAD and D3(BJ) (144 atoms): 45 s on 8 vCPUs (Intel Xeon).", "r²SCAN+rVV10 relaxation in our DFT code, with the learned potential PET-MAD choosing the steps, 12 runs (144 to 152 atoms): 69 to 299 s each on 16 vCPUs (AMD EPYC, Intel Xeon).", "r²SCAN+rVV10 single point in our DFT code, with a search for lower electronic states, 18 runs (144 to 152 atoms): 125 to 253 s each on 16 vCPUs (AMD EPYC, Intel Xeon).", "search for the step's paths with the learned potential PET-MAD and D3(BJ), 2 runs (152 to 166 atoms): 2,659 to 9,923 s each on 16 vCPUs (AMD EPYC).", "r²SCAN+rVV10 relaxation of a molecule in our DFT code, with the learned potential PET-MAD choosing the steps (8 atoms): 16 s on 8 vCPUs (AMD EPYC).", "r²SCAN+rVV10 single point of a molecule in our DFT code, with a search for lower electronic states (8 atoms): 25 s on 8 vCPUs (AMD EPYC).", "r²SCAN+rVV10 search for saddles and their ends in our DFT code, with the learned potential PET-MAD choosing the steps, 2 runs (152 atoms): 1,809 to 2,006 s each on 16 vCPUs (AMD EPYC).", "search for the lowest product with the learned potential PET-MAD and D3(BJ) (152 atoms): 424 s on 16 vCPUs (Intel Xeon).", "rev-vdW-DF2 single point in our DFT code, with a search for lower electronic states, 2 runs (144 to 152 atoms): 63 to 65 s each on 16 vCPUs (AMD EPYC).", "RPBE single point in our DFT code, with a search for lower electronic states, 2 runs (144 to 152 atoms): 48 to 73 s each on 16 vCPUs (AMD EPYC).", "HSE06-D3(BJ) single point in our DFT code, with a search for lower electronic states (152 atoms): 25 s on one H100.", "rev-vdW-DF2 single point of a molecule in our DFT code, with a search for lower electronic states (8 atoms): 11 s on 8 vCPUs (AMD EPYC).", "RPBE single point of a molecule in our DFT code, with a search for lower electronic states (8 atoms): 6 s on 8 vCPUs (AMD EPYC).", "HSE06-D3(BJ) single point of a molecule in our DFT code, with a search for lower electronic states (8 atoms): 13 s on 8 vCPUs (AMD EPYC).", "HSE06-D3(BJ) single point in our DFT code, with a search for lower electronic states (144 atoms): 19 s on one H200.", "rev-vdW-DF2 single points on 3 structures in our DFT code, with a search for lower electronic states, 2 runs (152 atoms): 276 to 366 s each on 16 vCPUs (AMD EPYC, Intel Xeon).", "RPBE single points on 3 structures in our DFT code, with a search for lower electronic states, 2 runs (152 atoms): 236 to 286 s each on 16 vCPUs (AMD EPYC).", "HSE06-D3(BJ) single points on 3 structures in our DFT code, with a search for lower electronic states (152 atoms): 62 s on one H200.", "r²SCAN+rVV10 force constants by finite differences in our DFT code, 6 runs (144 to 152 atoms): 506 to 1,573 s each on 16 vCPUs (AMD EPYC, Intel Xeon).", "r²SCAN+rVV10 force constants by finite differences in our DFT code (8 atoms): 80 s on 8 vCPUs (AMD EPYC).", "HSE06-D3(BJ) single points on 3 structures in our DFT code, with a search for lower electronic states (152 atoms): 61 s on one H100."]}